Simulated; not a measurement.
{"formula": "Ca2MnGaSe5", "space_group": "Cmc2_1", "property": "Bader charges", "method": {"name": "r²SCAN, with Bader's analysis of the density", "program": "our DFT code", "known_error": "In our tests on over 100 crystals, our DFT code's and VASP's mean charges of an element differed by 0.01 e in the median, and by about 0.3 e at most, in perchlorates, where our DFT code's match a calculation with all the electrons."}, "notes": ["Sites are numbered by element in the order of the structure's list, and are given only where an element's atoms differ by 0.05 e or more.", "A Bader charge is not an oxidation state: in a salt it's usually smaller, and in an alloy it also counts how the atoms share the space.", "Our own script averages the atoms' charges, and gives any maximum of the density on a bond between two like atoms of a non-metal or metalloid to those atoms.", "Electrons between the atoms, as in an electride, count as an atom's unless the density has a maximum there.", "The remaining notes are on the crystal's structure and ground state.", "Without a U, r²SCAN can turn an insulating sulfide or selenide with moments into a metal, as r²SCAN did GaV₄S₈ in our tests, though most such metals had no gap in HSE06 either.", "r²SCAN can give a metal moments that are too large, or that the real one lacks, and can choose the wrong order."], "caution": "The crystal's structure or ground state is in some doubt; see the notes after the results.", "structure": {"cell": {"a": 3.887, "b": 17.737, "c": 12.546}, "sites": [["Ca", "4a", 0, 0.0999, 0], ["Ca", "4a", 0, 0.1255, 0.34], ["Mn", "4a", 0, 0.2257, 0.6067], ["Ga", "4a", 0, 0.4284, 0.2099], ["Se", "4a", 0, 0.0574, 0.5956], ["Se", "4a", 0, 0.2693, 0.9682], ["Se", "4a", 0, 0.2935, 0.2405], ["Se", "4a", 0, 0.3671, 0.6604], ["Se", "4a", 0, 0.4921, 0.3746]], "relaxed_in": "r²SCAN", "starting_structure": "a calculated one from the Alexandria database"}, "values": {"mean_charges_e": {"Ca": 1.52, "Mn": 1.19, "Ga": 1.09, "Se": -1.06}, "charges_of_unlike_sites_e": {"Se1": -0.92, "Se2": -1.1, "Se3": -0.84, "Se4": -1.29, "Se5": -1.16}, "mean_basin_volumes_Å3": {"Ca": 14.4, "Mn": 12.0, "Ga": 13.8, "Se": 32.3}}, "ground_state": {"method": "r²SCAN", "program": "our DFT code", "energy_above_hull_meV_per_atom": 75, "magnetic_order": "ferromagnetic", "kind_of_order_is_decided_in_this_method": false}, "notes_on_the_results": {"notes": ["The remaining notes are on the crystal's structure and ground state.", "The magnetic order is undecided, since the lowest states are too close to rank with confidence."]}, "run_times": {"this_property": ["Our DFT code, r²SCAN single point with Bader charges (18 atoms, 240 k-points, spin-polarised): 2.6 min on 16 vCPUs (AMD EPYC)."]}}